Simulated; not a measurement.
{"formula": "Pd5AgAu2", "space_group": "Pbam", "property": "electric field gradients and quadrupole couplings", "method": {"name": "r²SCAN", "program": "our DFT code", "known_error": "These runs use's own PAW data, which differ from the ground state's."}, "notes": ["The gradients are for atoms at rest. Vzz is the tensor's principal value of largest size. A coupling is the size of eQVzz/h, for the isotope's tabulated quadrupole moment Q (Stone, IAEA, INDC(NDS)-0833, 2021). A site's number counts its element's sites in the structure's order.", "Spin–orbit coupling is left out, which can move the gradients at and beside Au. In our tests it moved some heavy elements' by next to nothing, and Bi's in Bi₂Se₃ by over half."], "caution": "Some of these results are doubtful; see the notes after them.", "values": {"sites": {"Pd1": {"Vzz_1e21_V_per_m2": -4.29, "asymmetry": 0.18, "isotope": "105Pd", "quadrupole_coupling_size_MHz": 68.5, "highest_NQR_line_MHz": 20.4}, "Pd2": {"Vzz_1e21_V_per_m2": -2.25, "asymmetry": 0.44, "isotope": "105Pd", "quadrupole_coupling_size_MHz": 36.0, "highest_NQR_line_MHz": 10.4}, "Pd3": {"Vzz_1e21_V_per_m2": -3.03, "asymmetry": 0.67, "isotope": "105Pd", "quadrupole_coupling_size_MHz": 48.4, "highest_NQR_line_MHz": 13.5}, "Ag": {"Vzz_1e21_V_per_m2": -0.59, "asymmetry": 0.3}, "Au": {"Vzz_1e21_V_per_m2": -1.88, "asymmetry": 0.4, "Vzz_axis": "at 86° to its shortest bond (to Pd)", "isotope": "197Au", "quadrupole_coupling_size_MHz": 24.8, "highest_NQR_line_MHz": 12.7}}}, "structure": {"cell": {"a": 5.66, "b": 11.331, "c": 3.944}, "sites": [["Pd", "2a", 0, 0, 0], ["Pd", "4g", 0.0067, 0.2498, 0], ["Pd", "4h", 0.243, 0.8739, 0.5], ["Ag", "2c", 0, 0.5, 0], ["Au", "4h", 0.2476, 0.626, 0.5]], "relaxed_in": "r²SCAN", "starting_structure": "a calculated one from the Alexandria database"}, "ground_state": {"method": "r²SCAN", "program": "our DFT code", "energy_above_hull_meV_per_atom": 2, "magnetic_order": "none"}, "notes_on_the_results": {"notes": ["At Au, a coarser mesh of k-points changes the gradient by 6%.", "By Löwdin's projections in our DFT code, Au's d orbitals hold 9.73 electrons, and dxy + dx²−y² − (dxz + dyz)/2 − dz² is 0.00, with z along the axis of Vzz. These counts move charge from anions to cations, so they compare only between sites with like neighbours, and to about 0.03 electron. A positive imbalance makes Vzz more positive, but uneven p orbitals, which aren't counted, often outweigh it.", "The gradient at Pd1, Pd2 and Pd3 is what is left of large parts that cancel. In our repeats of gradients over 0.3 × 10²¹ V/m² that passed our other checks, our DFT code's and VASP's sizes differed by over a quarter at 3 of 36 sites of Pd.", "The gradient at Au is less sure than the known error says. Those of linear gold(I) were 11 to 38% too small, and those of square-planar gold(III) up to 1.9 mm/s off, most of all where the measured one is near zero.", "At Pd1, Pd2, Pd3 and Ag, a coarser mesh of k-points may change the gradient by up to a quarter, or by 0.04 × 10²¹ V/m² where it is small."]}, "run_times": {"this_property": ["Our DFT code, r²SCAN single point with electric field gradients (16 atoms, 704 k-points): 72 s on 4 vCPUs (Intel Xeon).", "Our DFT code, r²SCAN single point with electric field gradients on a coarser k-mesh as a check (16 atoms, 324 k-points): 2.7 min on 4 vCPUs (Intel Xeon).", "Our DFT code, r²SCAN single point (16 atoms, 324 k-points): 36 s on 16 vCPUs (Intel Xeon).", "Together these used 25 vCPU-minutes."]}}